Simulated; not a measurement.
{"formula": "Lu(SeO3)Cl", "space_group": "Pnma", "property": "Bader charges", "method": {"name": "r²SCAN, with Bader's analysis of the density", "program": "our DFT code", "known_error": "In our tests on over 100 crystals, our DFT code's and VASP's mean charges of an element differed by 0.01 e in the median, and by about 0.3 e at most, in perchlorates, where our DFT code's match a calculation with all the electrons."}, "notes": ["A Bader charge is not an oxidation state: in a salt it's usually smaller, and in an alloy it also counts how the atoms share the space.", "Our own script averages the atoms' charges, and gives any maximum of the density on a bond between two like atoms of a non-metal or metalloid to those atoms.", "The remaining notes are on the crystal's structure and ground state.", "The gap in r²SCAN is typically 20 to 30% too narrow, by our tests."], "structure": {"cell": {"a": 7.217, "b": 6.826, "c": 8.655}, "sites": [["Lu", "4c", 0.1006, 0.25, 0.0395], ["Se", "4c", 0.2103, 0.25, 0.6345], ["Cl", "4c", 0.4314, 0.25, 0.1863], ["O", "4c", 0.2514, 0.25, 0.8247], ["O", "8d", 0.139, 0.5716, 0.0696]], "relaxed_in": "r²SCAN", "starting_structure": "a calculated one from the Materials Project"}, "values": {"mean_charges_e": {"Lu": 2.27, "Se": 2.14, "Cl": -0.77, "O": -1.22}, "mean_basin_volumes_Å3": {"Lu": 12.1, "Se": 16.1, "Cl": 32.2, "O": 15.4}}, "ground_state": {"method": "r²SCAN", "program": "our DFT code", "energy_above_hull_meV_per_atom": 0, "magnetic_order": "none"}, "run_times": {"this_property": ["Our DFT code, r²SCAN single point with Bader charges (24 atoms, 96 k-points): 20 s on 16 vCPUs (AMD EPYC)."]}}